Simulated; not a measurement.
{"series": "recombinative desorption, as the reaction changes (crystal: Si; face: (001)-2×1; cover of the other sites: none; site: facing atoms of two dimer rows; site's atoms: Si and Ge)", "what_changes": "the reaction", "about": "These values are gathered from the members' own records, and the series may have further members that aren't given here. A pair of members is compared in the methods that have both. The methods disagree on it if two put it in opposite orders, each by more than any stated margin, and it's otherwise too close to tell if one is within that margin. Signs are counted likewise. A percentage is null where the mean size is within the margin. Agreement between methods doesn't show that they're right.", "quantities": [{"quantity": "the barrier from the lowest earlier minimum on the surface to the saddle, in eV", "methods_and_checks": ["Plane-wave PAW DFT on slabs in the DFT code, with no zero-point terms. A learned potential proposed the structures, r²SCAN+rVV10 converged them, and any other method is a single point on those. This sort of step missed our check against measurements. Against 6 measured barriers to the desorption of H₂ from Si, Ge and diamond, and of HCl and HBr from Ge, with zero-point terms added and the lowest of our mechanisms for each, r²SCAN+rVV10 was off by 0.33 eV on average (15% of their mean size), and too high in 4. On the same structures the error was 0.34 eV (15%) in HSE06-D3(BJ), 0.43 eV (19%) in rev-vdW-DF2, 0.49 eV (21%) in RPBE. Of 8 differences over 0.3 eV between those cases, r²SCAN+rVV10 had the right sign in 8, and was off by 0.63 eV (39%) on average. Most of the references rest on desorption peaks with an assumed prefactor, and are uncertain by about 15%. The largest misses, on diamond, are each for one mechanism. RPBE has no dispersion term, so can put a state that dispersion binds, as it does a large adsorbed molecule, far too high. The methods' agreement is therefore also counted without it."], "members": [{"member": "Cl* + H* → HCl(g), at facing atoms of two dimer rows (Si–Cl and Ge–H)", "note": "Its own record lists a doubt.", "r²SCAN+rVV10": 1.97, "HSE06-D3(BJ)": 1.9, "rev-vdW-DF2": 1.48, "RPBE": 1.57}, {"member": "F* + H* → HF(g), at facing atoms of two dimer rows (Si–F and Ge–H)", "note": "Its own record lists a doubt. In one of its states a bare dimer is flat, and the methods disagree on what that costs.", "r²SCAN+rVV10": 2.99, "HSE06-D3(BJ)": 3.0, "rev-vdW-DF2": 2.62, "RPBE": 2.71}, {"member": "H* + H* → H₂(g), at facing atoms of two dimer rows (Si–H and Ge–H)", "note": "Its own record lists a doubt. In one of its states a bare dimer is flat, and the methods disagree on what that costs.", "r²SCAN+rVV10": 2.26, "HSE06-D3(BJ)": 2.28, "rev-vdW-DF2": 1.95, "RPBE": 2.03}, {"member": "I* + H* → HI(g), at facing atoms of two dimer rows (Si–I and Ge–H)", "note": "The path rises with no saddle."}], "agreement": {"margin": 0.03, "all methods but RPBE": {"on_each_member's_sign": {"agree": 3, "disagree": 0}, "on_each_pair's_order": {"agree": 3, "disagree": 0}}, "all methods": {"on_each_member's_sign": {"agree": 3, "disagree": 0}, "on_each_pair's_order": {"agree": 3, "disagree": 0}}, "HSE06-D3(BJ) against r²SCAN+rVV10": {"on_each_member's_sign": {"agree": 3, "disagree": 0}, "on_each_pair's_order": {"agree": 3, "disagree": 0}, "mean_difference": -0.0133, "mean_absolute_difference_as_percent_of_the_mean_size": 1.4, "mean_absolute_difference_in_changes_between_members_as_percent_of_their_mean_size": 8.8}, "rev-vdW-DF2 against r²SCAN+rVV10": {"on_each_member's_sign": {"agree": 3, "disagree": 0}, "on_each_pair's_order": {"agree": 3, "disagree": 0}, "mean_difference": -0.39, "mean_absolute_difference_as_percent_of_the_mean_size": 16.2, "mean_absolute_difference_in_changes_between_members_as_percent_of_their_mean_size": 17.6}, "RPBE against r²SCAN+rVV10": {"on_each_member's_sign": {"agree": 3, "disagree": 0}, "on_each_pair's_order": {"agree": 3, "disagree": 0}, "mean_difference": -0.303, "mean_absolute_difference_as_percent_of_the_mean_size": 12.6, "mean_absolute_difference_in_changes_between_members_as_percent_of_their_mean_size": 16.7}}}, {"quantity": "the largest rise on the whole way from the reactants to the products, any desorption included, in eV", "methods_and_checks": ["Plane-wave PAW DFT on slabs in the DFT code, with no zero-point terms. A learned potential proposed the structures, r²SCAN+rVV10 converged them, and any other method is a single point on those. This sort of step missed our check against measurements. Against 6 measured barriers to the desorption of H₂ from Si, Ge and diamond, and of HCl and HBr from Ge, with zero-point terms added and the lowest of our mechanisms for each, r²SCAN+rVV10 was off by 0.33 eV on average (15% of their mean size), and too high in 4. On the same structures the error was 0.34 eV (15%) in HSE06-D3(BJ), 0.43 eV (19%) in rev-vdW-DF2, 0.49 eV (21%) in RPBE. Of 8 differences over 0.3 eV between those cases, r²SCAN+rVV10 had the right sign in 8, and was off by 0.63 eV (39%) on average. Most of the references rest on desorption peaks with an assumed prefactor, and are uncertain by about 15%. The largest misses, on diamond, are each for one mechanism. RPBE has no dispersion term, so can put a state that dispersion binds, as it does a large adsorbed molecule, far too high. The methods' agreement is therefore also counted without it."], "members": [{"member": "Cl* + H* → HCl(g), at facing atoms of two dimer rows (Si–Cl and Ge–H)", "note": "Its own record lists a doubt.", "r²SCAN+rVV10": 2.29, "HSE06-D3(BJ)": 2.17, "rev-vdW-DF2": 1.77, "RPBE": 1.57}, {"member": "F* + H* → HF(g), at facing atoms of two dimer rows (Si–F and Ge–H)", "note": "Its own record lists a doubt. In one of its states a bare dimer is flat, and the methods disagree on what that costs.", "r²SCAN+rVV10": 2.99, "HSE06-D3(BJ)": 3.0, "rev-vdW-DF2": 2.62, "RPBE": 2.71}, {"member": "H* + H* → H₂(g), at facing atoms of two dimer rows (Si–H and Ge–H)", "note": "Its own record lists a doubt. In one of its states a bare dimer is flat, and the methods disagree on what that costs.", "r²SCAN+rVV10": 2.26, "HSE06-D3(BJ)": 2.28, "rev-vdW-DF2": 1.95, "RPBE": 2.03}, {"member": "I* + H* → HI(g), at facing atoms of two dimer rows (Si–I and Ge–H)", "note": "No saddle was found. Its own record lists a doubt.", "r²SCAN+rVV10": 2.4, "HSE06-D3(BJ)": 2.4, "rev-vdW-DF2": 1.88, "RPBE": 1.47}], "agreement": {"margin": 0.03, "all methods but RPBE": {"on_each_member's_sign": {"agree": 4, "disagree": 0}, "on_each_pair's_order": {"agree": 4, "disagree": 1, "too_close_to_tell": 1}}, "all methods": {"on_each_member's_sign": {"agree": 4, "disagree": 0}, "on_each_pair's_order": {"agree": 3, "disagree": 2, "too_close_to_tell": 1}}, "HSE06-D3(BJ) against r²SCAN+rVV10": {"on_each_member's_sign": {"agree": 4, "disagree": 0}, "on_each_pair's_order": {"agree": 5, "disagree": 0, "too_close_to_tell": 1}, "mean_difference": -0.0225, "mean_absolute_difference_as_percent_of_the_mean_size": 1.5, "mean_absolute_difference_in_changes_between_members_as_percent_of_their_mean_size": 18.7}, "rev-vdW-DF2 against r²SCAN+rVV10": {"on_each_member's_sign": {"agree": 4, "disagree": 0}, "on_each_pair's_order": {"agree": 4, "disagree": 1, "too_close_to_tell": 1}, "mean_difference": -0.43, "mean_absolute_difference_as_percent_of_the_mean_size": 17.3, "mean_absolute_difference_in_changes_between_members_as_percent_of_their_mean_size": 33.9}, "RPBE against r²SCAN+rVV10": {"on_each_member's_sign": {"agree": 4, "disagree": 0}, "on_each_pair's_order": {"agree": 3, "disagree": 2, "too_close_to_tell": 1}, "mean_difference": -0.54, "mean_absolute_difference_as_percent_of_the_mean_size": 21.7, "mean_absolute_difference_in_changes_between_members_as_percent_of_their_mean_size": 110.4}}}, {"quantity": "the reaction energy, in eV", "methods_and_checks": ["Plane-wave PAW DFT on slabs in the DFT code, with no zero-point terms. A learned potential proposed the structures, r²SCAN+rVV10 converged them, and any other method is a single point on those. This sort of step missed our check against measurements. Against 6 measured barriers to the desorption of H₂ from Si, Ge and diamond, and of HCl and HBr from Ge, with zero-point terms added and the lowest of our mechanisms for each, r²SCAN+rVV10 was off by 0.33 eV on average (15% of their mean size), and too high in 4. On the same structures the error was 0.34 eV (15%) in HSE06-D3(BJ), 0.43 eV (19%) in rev-vdW-DF2, 0.49 eV (21%) in RPBE. Of 8 differences over 0.3 eV between those cases, r²SCAN+rVV10 had the right sign in 8, and was off by 0.63 eV (39%) on average. Most of the references rest on desorption peaks with an assumed prefactor, and are uncertain by about 15%. The largest misses, on diamond, are each for one mechanism. RPBE has no dispersion term, so can put a state that dispersion binds, as it does a large adsorbed molecule, far too high. The methods' agreement is therefore also counted without it."], "members": [{"member": "Cl* + H* → HCl(g), at facing atoms of two dimer rows (Si–Cl and Ge–H)", "note": "Its own record lists a doubt.", "r²SCAN+rVV10": 2.29, "HSE06-D3(BJ)": 2.17, "rev-vdW-DF2": 1.77, "RPBE": 1.43}, {"member": "F* + H* → HF(g), at facing atoms of two dimer rows (Si–F and Ge–H)", "note": "Its own record lists a doubt. In one of its states a bare dimer is flat, and the methods disagree on what that costs.", "r²SCAN+rVV10": 2.52, "HSE06-D3(BJ)": 2.23, "rev-vdW-DF2": 1.95, "RPBE": 1.67}, {"member": "H* + H* → H₂(g), at facing atoms of two dimer rows (Si–H and Ge–H)", "note": "Its own record lists a doubt. In one of its states a bare dimer is flat, and the methods disagree on what that costs.", "r²SCAN+rVV10": 1.48, "HSE06-D3(BJ)": 1.37, "rev-vdW-DF2": 0.94, "RPBE": 0.79}, {"member": "I* + H* → HI(g), at facing atoms of two dimer rows (Si–I and Ge–H)", "note": "Its own record lists a doubt.", "r²SCAN+rVV10": 2.4, "HSE06-D3(BJ)": 2.4, "rev-vdW-DF2": 1.88, "RPBE": 1.47}], "agreement": {"margin": 0.03, "all methods but RPBE": {"on_each_member's_sign": {"agree": 4, "disagree": 0}, "on_each_pair's_order": {"agree": 5, "disagree": 1}}, "all methods": {"on_each_member's_sign": {"agree": 4, "disagree": 0}, "on_each_pair's_order": {"agree": 5, "disagree": 1}}, "HSE06-D3(BJ) against r²SCAN+rVV10": {"on_each_member's_sign": {"agree": 4, "disagree": 0}, "on_each_pair's_order": {"agree": 5, "disagree": 1}, "mean_difference": -0.13, "mean_absolute_difference_as_percent_of_the_mean_size": 6.0, "mean_absolute_difference_in_changes_between_members_as_percent_of_their_mean_size": 27.2}, "rev-vdW-DF2 against r²SCAN+rVV10": {"on_each_member's_sign": {"agree": 4, "disagree": 0}, "on_each_pair's_order": {"agree": 6, "disagree": 0}, "mean_difference": -0.538, "mean_absolute_difference_as_percent_of_the_mean_size": 24.7, "mean_absolute_difference_in_changes_between_members_as_percent_of_their_mean_size": 5.3}, "RPBE against r²SCAN+rVV10": {"on_each_member's_sign": {"agree": 4, "disagree": 0}, "on_each_pair's_order": {"agree": 6, "disagree": 0}, "mean_difference": -0.833, "mean_absolute_difference_as_percent_of_the_mean_size": 38.3, "mean_absolute_difference_in_changes_between_members_as_percent_of_their_mean_size": 22.6}}}]}